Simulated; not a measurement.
{"formula": "CsDy(C2O4)(SO4)·H2O", "space_group": "P2_1/c", "property": "relaxed structure and formation energy", "method": {"name": "r²SCAN+rVV10", "program": "our DFT code", "known_error": "On molecular and organic crystals with hydrogen in our tests, none with a Hubbard U, it put 14 formation energies 0.1 eV per atom below their measured enthalpies, and made volumes 5% too small, on average. Its competing phases and elements may have used any of our builds. Put on one zero, their energies agreed within 0.13 meV per atom in nine of ten, but about one magnetic run in fifty ended in another state."}, "notes": ["The hull is built from a list of measured and predicted phases of these elements, in the same method. Most of those were relaxed by a learned potential and then loosely by DFT, which in a few left the potential's cell as it was.", "A label such as H1 counts that element's sites, in the structure's order.", "Our list of phases has no other structure of this formula, so none was compared.", "Dy is calculated as trivalent, with its 4f electrons held in the core, so their moment and levels are left out. Its PAW file is pslibrary's, regenerated with an added f projector that was set by agreement with VASP.", "Holding 4f in the core leaves false steps in formation energy from one lanthanide to the next. In our tests against measurement, and relative to La₂O₃, the sesquioxides in plain r²SCAN are bound too weakly by 0.4 eV for each Pr, 0.25 for Nd and 0.1 for Sm, and too strongly by up to 0.1 for Tb to Er and 0.2 for Tm. Gd's and Lu's, with 4f in the valence, are 0.15 and 0.2 too weak on that scale. The steps are smaller in alloys. The energy above the hull mostly cancels these steps. A frozen 4f shell overstates the lanthanides' contraction. In our r²SCAN tests against measured cells, insulators' volumes were typically 2% too large with Pr or Nd and 1 to 2% too small with Dy to Tm, against 0.5% too large with Y, La or Lu.", "The gap in r²SCAN+rVV10 is usually too narrow, but the 4f levels that are left out, above all Pr's and Tb's, can really lie inside a wide gap, and make the real one narrower still."], "structure": {"cell": {"a": 8.047, "b": 11.855, "c": 9.158, "beta": 107.4}, "sites": [["Cs", "4e", 0.0651, 0.1821, 0.0908], ["Dy", "4e", 0.3654, 0.594, 0.1723], ["H", "4e", 0.3294, 0.1346, 0.4333], ["H", "4e", 0.4234, 0.2501, 0.4435], ["C", "4e", 0.0409, 0.0481, 0.4663], ["C", "4e", 0.4291, 0.0459, 0.9785], ["S", "4e", 0.2883, 0.6195, 0.7825], ["O", "4e", 0.0594, 0.6105, 0.1312], ["O", "4e", 0.1377, 0.558, 0.6883], ["O", "4e", 0.2035, 0.0579, 0.519], ["O", "4e", 0.255, 0.6632, 0.9233], ["O", "4e", 0.3114, 0.0349, 0.855], ["O", "4e", 0.3286, 0.7165, 0.6968], ["O", "4e", 0.3929, 0.1826, 0.3801], ["O", "4e", 0.446, 0.1257, 0.0737], ["O", "4e", 0.4434, 0.5448, 0.8299]], "relaxed_in": "r²SCAN+rVV10", "before_relaxation": {"source": "a measured one from the Crystallography Open Database", "space_group": "P2_1/c", "cell": {"a": 8.142, "b": 11.908, "c": 9.346, "beta": 107.79}, "sites": [["Cs", "4e", 0.0549, 0.1763, 0.0928], ["Dy", "4e", 0.367, 0.5915, 0.1735], ["H", "4e", 0.2953, 0.1476, 0.3296], ["H", "4e", 0.4012, 0.1839, 0.4682], ["C", "4e", 0.0406, 0.049, 0.4699], ["C", "4e", 0.4251, 0.0431, 0.9801], ["S", "4e", 0.2931, 0.6227, 0.7882], ["O", "4e", 0.0595, 0.612, 0.1264], ["O", "4e", 0.1447, 0.5636, 0.6931], ["O", "4e", 0.2, 0.0606, 0.5233], ["O", "4e", 0.2619, 0.662, 0.927], ["O", "4e", 0.3095, 0.0296, 0.8581], ["O", "4e", 0.3327, 0.7205, 0.7087], ["O", "4e", 0.3864, 0.1833, 0.3747], ["O", "4e", 0.4338, 0.1185, 0.0757], ["O", "4e", 0.4452, 0.5478, 0.832]]}}, "values": {"formation_energy_eV_per_atom": -1.935, "energy_above_hull_meV_per_atom": 11, "band_gap_eV": 3.9, "gap_is_direct": true, "least_direct_gap_eV": 3.9, "density_g_per_cm3": 3.96, "volume_Å3_per_atom": 13.03, "magnetic_order_without_4f_moments": "none", "dimensions_of_bonding": 3, "is_polar": false, "nearest_neighbours_Å": {"H–O": 0.98, "C–O": 1.25, "S–O": 1.46, "Dy–O": 2.26, "Cs–O": 2.98}, "neighbours": {"Cs": "9 O at 2.98 to 3.49 Å and 1 C at 3.38 Å [2 more C at 3.75 to 3.84 Å]", "Dy": "8 O at 2.26 to 2.41 Å", "H1": "1 O at 0.99 Å, facing 1 O at 1.72 Å (O–H···O 175°)", "H2": "1 O at 0.98 Å, facing 1 O at 1.87 Å (O–H···O 170°)", "C1": "2 O at 1.25 and 1.26 Å (127° apart), 1 C at 1.54 Å and 1 Cs at 3.38 Å", "C2": "2 O at 1.25 and 1.27 Å (127° apart) and 1 C at 1.54 Å", "S": "4 O (1 at 1.46, 1 at 1.48 and 2 at 1.49 Å)", "O1": "1 C at 1.25 Å, 1 Dy at 2.39 Å and 2 Cs at 3.12 and 3.16 Å", "O2": "1 S at 1.46 Å and 2 Cs at 2.98 and 2.99 Å", "O3 and O8": "1 C at 1.26 to 1.27 Å, 1 Dy at 2.40 to 2.41 Å and 1 Cs at 3.19 to 3.41 Å", "O4": "1 S at 1.49 Å, 1 Dy at 2.33 Å and 1 Cs at 3.13 Å", "O5": "1 C at 1.25 Å and 1 Dy at 2.40 Å", "O6 and O9": "1 S at 1.48 to 1.49 Å and 1 Dy at 2.26 to 2.29 Å", "O7": "2 H at 0.98 and 0.99 Å (105° apart), 1 Dy at 2.38 Å and 1 Cs at 3.13 Å"}, "shortest_distances_of_other_pairs_Å": {"Cs–S": 3.81}, "lowest_mixture_of_other_formulas": [{"formula": "Dy2(CO3)3", "space_group": "I2_13", "share_of_atoms": 0.328, "formation_energy_eV_per_atom": -2.484, "structure_is_by_analogy": true}, {"formula": "Dy2(SO4)3·8H2O", "space_group": "C2/c", "share_of_atoms": 0.32, "formation_energy_eV_per_atom": -1.638}, {"formula": "Cs2SO4", "space_group": "Pnma", "share_of_atoms": 0.219, "formation_energy_eV_per_atom": -2.108, "structure_is_from": "the Materials Project"}, {"formula": "CO2", "space_group": "Pa-3", "share_of_atoms": 0.105, "formation_energy_eV_per_atom": -1.384, "structure_is_from": "the Materials Project"}, {"formula": "C", "share_of_atoms": 0.019}, {"formula": "S", "share_of_atoms": 0.008}], "energy_above_that_mixture_meV_per_atom": 11}, "measured": ["The calculation began from the structure of COD 7001187 (Liu et al., Dalton Transactions, 2009, doi:10.1039/b819935c).", "Measured: volume 13.48 Å³/atom (273 K, diffraction)."], "notes_on_the_results": {"notes": ["DFT reaches this structure both by itself and after a learned potential has taken the relaxation's first steps. No distortion of lower symmetry was looked for, except any that an order of spins or orbitals brings, so the crystal may be unstable against one.", "Through its 8 O, Dy shares corners with 3 S. Through its 4 O, S shares corners with 3 Dy. That count leaves out Cs and C.", "The formation energy is relative to bcc Cs, hcp Dy (taken without spin, though weak 5d moments would lower that metal by about 20 meV per atom in r²SCAN with 4f frozen), H₂ molecules, graphite, orthorhombic S₈ and O₂ molecules.", "The relaxed crystal is itself among the listed phases, and the Materials Project or the COD lists a sample in its space group.", "No moments survive from a start with parallel spins.", "The band gap is direct, at Γ."]}, "run_times": {"relaxation_and_ground_state": ["The learned potential PET-OMat, first guess at the structure, which DFT may not use (64 atoms): 18 s on 4 vCPUs (Intel Xeon).", "Our DFT code, r²SCAN+rVV10 single point, 3 runs (64 atoms): from 32 s (12 k-points, spin-polarised) to 38 s (48 k-points) on 16 vCPUs (Intel Xeon), summing to 1.7 min.", "Our DFT code, r²SCAN+rVV10 relaxation, 2 runs (64 atoms): 26 s (12 k-points, 9 steps) and 64 s (8 k-points, 11 steps) on 16 vCPUs.", "Our DFT code, r²SCAN+rVV10 single point with band energies, 2 runs (64 atoms, 12 k-points): 21 s (bands at 11 k-points) and 41 s (bands at 62 k-points) on 16 vCPUs (Intel Xeon).", "Together these used 69 vCPU-minutes."]}}